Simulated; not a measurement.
{"fragment": "CH3CH", "formula": "C2H4", "face": "RuAl(110)", "about": "Part of a network of reactions for the thermal atomic layer deposition of RuAl on itself. The slab was cut from the crystal at rev-vdW-DF2's lattice (a = 2.993 Å), and is 6.3 Å thick, with its lowest 50% of atoms held and Al and Ru outermost. In rev-vdW-DF2 its surface energy is 42% above that of the lowest face that was tried, (100), at chemical potentials midway between those of the film's equilibria with its two neighbouring solids. In rev-vdW-DF2's tests of this slab with Cl, CO and an adatom, a finer k-mesh than the energies' moved an energy of adsorption by up to 0.007 eV (0.4%), a wider cell (where the site was the same) by 0.01 eV (0.6%), and more held layers by 0.05 eV (2.7%), where the percentages are of those energies' mean size. The clean slab has no moment in rev-vdW-DF2, but r²SCAN+rVV10 has a magnetic state that is 1 meV an atom lower, which isn't used.", "method": "Plane-wave PAW DFT. rev-vdW-DF2 made the structures and vibrations, from starts that learned potentials proposed, and r²SCAN+rVV10, optB88-vdW and RPBE are single points on those structures. optB88-vdW is close kin to rev-vdW-DF2, so their agreement shows little, and RPBE has no dispersion, so it binds large fragments too weakly. A star marks what is adsorbed. Each fragment is alone in its cell on a clean face, where a film that grows is crowded and rough. Energies are electronic, with no zero-point energy unless they say so. The slab is Al32Ru32, with its lowest 32 atoms held, in a cell of 1.01 nm² by 22.5 Å, with a dipole correction. Its k-mesh is 2×2 shifted for structures and 3×3 for energies, which are extrapolated from a Gaussian smearing of 0.2 eV. Each energy had a search for lower electronic states. rev-vdW-DF2's also tested for a magnet, and the other methods have spin only where it found one. Free molecules and solids were relaxed in rev-vdW-DF2 too, in cells and meshes of their own, and each method has one cutoff for them and the slab. Atoms count as bonded within 1.22 times the sum of their covalent radii plus 0.1 Å, and hollows of different stacking aren't told apart. Wavenumbers are with the slab held still, so by the reduced mass the stretch of a bond to one of its atoms is too low, by up to about half where that atom is much the lighter.", "search": "The learned potential PET-MAD relaxed 40 starts, which were made by docking it at random sites. It then tried 16 changes to the lowest. Another learned potential relaxed 96 more starts. DFT relaxed 4 of the proposed structures.", "known_errors": ["Against 9 binding energies of H, O and small molecules on Ru, Rh and Ir, derived from measurements, the mean absolute error was 0.33 eV (29% of the mean size) in rev-vdW-DF2, 0.49 (43%) in r²SCAN+rVV10, 0.33 (29%) in optB88-vdW and 0.29 (25%) in RPBE. In rev-vdW-DF2, all of them were too strong. RPBE's error is mostly that of NH₃ and two alkanes, which it binds too weakly or not at all. In rev-vdW-DF2, 7 differences between them of over 0.2 eV (0.61 on average) were 25% off, and 100% had the right sign. So rev-vdW-DF2 missed our pass mark (0.2 eV and 25%, with differences under 50% off and 85% right in sign). Trends between faces are barely tested. No measured case had a halogen, a precursor or a large ligand, or was on Mo or a compound.", "A random 75 early fragments were searched again, about three times as hard and from another seed. In rev-vdW-DF2 that found a state over 0.1 eV lower (3% of a mean formation energy) in 6 of them, by at most 0.8 eV. The larger ones among them had had about 50 to 65 starts on PET-MAD, where later ones have 112."], "first_starts_that_became_something_else_on_PET-MAD": {"CH3C* + H*": 9, "CHC* + 3 H*": 1, "CH2CH* + H*": 1}, "formation_energy_eV": {"reaction": "2 CH4(g) → CH3CH* + 2 H2(g)", "rev-vdW-DF2": 1.14, "r²SCAN+rVV10": 1.13, "optB88-vdW": 1.24, "RPBE": 1.97, "range": "0.84 eV, 61% of their mean size (0.11 eV without RPBE)", "signs": "agree"}, "in_rev-vdW-DF2": {"bonded": "C to 1 Al and 2 Ru; C to 1 Ru; H to 1 Ru", "bonds_to_the_slab_Å": {"C1–Ru(s)": [2.06, 2.15], "C1–Al(s)": [2.21], "C3–Ru(s)": [2.38], "H6–Ru(s)": [1.88]}, "own_bonds_Å": {"C1–H2": 1.12, "C1–C3": 1.5, "C3–H4": 1.1, "C3–H5": 1.1, "C3–H6": 1.2}, "bader_charge_e": -0.59, "bader_charges_e": {"C1": -0.59, "H2": -0.02, "C3": -0.04, "H4": 0.04, "H5": 0.04, "H6": -0.03}, "work_function_eV": {"clean": 4.91, "with_it": 4.46}, "d_band_centre_of_the_bonded_atoms_when_clean_eV": -0.83, "largest_move_of_a_slab_atom_Å": 0.18, "wavenumbers_cm-1": "138 201 300 334 384 459 719 951 973 1041 1196 1256 1401 1534 2016 2746 2944 3011", "poses_and_their_eV_above_it_on_the_structures_mesh": [["C to 1 Al and 2 Ru; C to 1 Ru; H to 1 Ru", 0.0], ["C to 1 Al and 2 Ru; H to 1 Al", 0.11]], "structure_Å": "C1 0.00 0.00 1.47; H2 0.71 -0.72 1.95; C3 -0.18 1.17 2.39; H4 0.52 1.16 3.24; H5 -1.21 1.32 2.74; H6 0.07 2.22 1.89; Al(s) 1.37 -0.80 -0.07; Ru(s) 0.45 1.63 0.14; Ru(s) -1.32 -0.76 0.08"}, "doubts": ["Some of these results are doubtful; see the notes after them."], "notes_on_the_results": {"doubts": ["In DFT 1 of its 4 starts didn't stay whole, and the lowest of those became CH3C* + H*, so this minimum may be a high and short-lived one, whose energy is no guide to how strongly the face binds it."]}, "run_times": ["a search for a fragment's poses with the learned potential PET-MAD (70 atoms): 181 s on 16 vCPUs (Intel Xeon).", "relaxations with a learned potential, and not DFT (70 atoms): 22 s on one shared H100.", "rev-vdW-DF2 relaxation of a slab, 5 runs (64 to 70 atoms): 22 to 135 s each on 16 vCPUs (AMD EPYC).", "rev-vdW-DF2 single point on a slab, with a search for lower electronic states, 3 runs (64 to 70 atoms): 40 to 566 s each on 16 vCPUs (AMD EPYC, Intel Xeon).", "r²SCAN+rVV10 single point on a slab, with a search for lower electronic states, 2 runs (64 to 70 atoms): 60 to 69 s each on 16 vCPUs (AMD EPYC).", "optB88-vdW single point on a slab, with a search for lower electronic states, 2 runs (64 to 70 atoms): 56 to 61 s each on 16 vCPUs (AMD EPYC, Intel Xeon).", "RPBE single point on a slab, with a search for lower electronic states, 2 runs (64 to 70 atoms): 22 to 30 s each on 16 vCPUs (AMD EPYC, Intel Xeon).", "rev-vdW-DF2 force constants of an adsorbate by finite differences in the DFT code (70 atoms): 423 s on 16 vCPUs (AMD EPYC)."]}